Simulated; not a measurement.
{"formula": "Fr2KI3", "space_group": "P-3m1", "property": "spin–orbit splittings at the band edges", "method": {"name": "r²SCAN with spin–orbit coupling", "program": "dft", "known_error": "In our tests on 11 semiconductors with no atom heavier than tellurium, r²SCAN's split-off energies were typically 5% under the measured ones (in Carrier and Wei, arXiv:cond-mat/0403409), while its gaps are usually too narrow, and its spin splittings have had only one test against measurement (Sakano et al., arXiv:1205.3005)."}, "notes": ["The bands, and so the gap, were made self-consistent with spin–orbit coupling, with no atom moved.", "The crystal has an inversion, which with time reversal keeps every level twofold, so no band's spins are split.", "The remaining notes are on the crystal's structure and ground state.", "Nearly all the compounds of Fr from which the hull is built are copies of like elements' compounds, so a missing competing phase is likelier than usual.", "The gap of a halide in r²SCAN+rVV10 is typically 25 to 35% too narrow, by our tests.", "With spin–orbit coupling a gap in r²SCAN+rVV10 is usually too narrow, so it needn't be nearer the real one than the gap without."], "caution": "Some of these results are doubtful; see the notes after them.", "structure": {"cell": {"a": 5.276, "c": 13.342}, "sites": [["Fr", "2d", "1/3", "2/3", 0.3196], ["K", "1a", 0, 0, 0], ["I", "1b", 0, 0, 0.5], ["I", "2d", "1/3", "2/3", 0.8612]], "relaxed_in": "r²SCAN+rVV10", "starting_structure": "a guess, made by putting other elements into another crystal's structure, with its cell estimated from like compounds, by learned potentials and a fit to DFT's volumes"}, "values": {"r²SCAN_gap_without_the_coupling_eV": 4.19, "r²SCAN_gap_with_the_coupling_eV": 3.86, "valence_top_at": "Γ", "conduction_bottom_at": "Γ", "valence_spin_splitting_meV": 0, "valence_spin_splitting_coefficient_α_eV_Å": 0, "conduction_spin_splitting_meV": 0, "conduction_spin_splitting_coefficient_α_eV_Å": 0}, "ground_state": {"method": "r²SCAN+rVV10", "program": "dft", "energy_above_hull_meV_per_atom": 47, "magnetic_order": "none"}, "notes_on_the_results": {"notes": ["Without the coupling, the valence edge at Γ has three levels within 38 meV. With it, the second pair of levels there lies 39 meV lower than the first, and the third 311 meV lower. The closest fit to one threefold level has a split-off energy of 290 meV. That doesn't count as a value, since without the coupling another level lies only 236 meV beyond them, and may be among those pairs.", "Without the coupling, the conduction edge isn't a threefold level that lies clear of the other bands, so it gets no split-off energy."]}, "run_times": {"this_property": ["r²SCAN single point, 2 runs (6 atoms): 12 s (36 k-points) and 17 s (144 k-points) on 4 vCPUs (Intel Xeon).", "r²SCAN single point with band energies, 2 runs (6 atoms, 36 k-points): 10 s (bands at 4 k-points) and 16 s (bands at 48 k-points) on 4 vCPUs.", "r²SCAN+SOC single point with band energies (6 atoms, 36 k-points, with a search for the band edges over many further k-points): 94 s on 16 vCPUs (Intel Xeon).", "Together these used 29 vCPU-minutes."]}}